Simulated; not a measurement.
{"formula": "Np2H2SeS", "space_group": "P-3m1", "property": "orbital make-up of the electronic states", "method": {"name": "r²SCAN, with Löwdin's projections of the states", "program": "our DFT code", "known_error": "In our tests on 61 crystals, our DFT code and VASP agreed within 0.05 eV on a centre and 1 point on a share nine times in ten, but another choice of orbitals often changes a share by 10 to 60% of itself, and typically moves a centre by 0.1 eV, or by 0.3 for an early metal's d and 0.7 for a metal's p."}, "notes": ["Our DFT code projects the states on free atoms' orbitals, made orthogonal by Löwdin's method, and our own script averages over energy, so counts and shares are approximate.", "A shell's centre is the mean energy of the middle 80% of its filled states, over all its element's atoms, and its marks are the means around their 10% and 90% points. Its count includes its share of the bonds, so a formally empty shell has one too.", "Energies are from the valence-band top, and states are counted down to −12 eV, or −17 for Np 6d, Se 4p and S 3p. A shell may have gaps between its marks, so its centre is a mean and needn't be a level. Weight in a distant band can pull a mark far out, and the centre too.", "In reality the 5f states of Np are much changed by spin–orbit coupling and by correlation, which are left out, so their figures are only a rough guide.", "The shares of the highest filled and the lowest empty state are means over any states that are degenerate with them. Those within 0.3 eV can differ, since a flatter band nearby can outweigh that state.", "The rest of the states lies in shells that aren't named, such as most elements' outer s, or in no orbital, as between the atoms. Most metals' empty p shells aren't projected on, so their neighbours' counts and shares take in part of that weight.", "The d shell of Np is wide enough to take in part of the neighbours' states, so its weight in the filled states can be too high.", "These states are calculated without spin–orbit coupling, which would split Se 4p.", "The remaining notes are on the crystal's structure and ground state.", "A partly filled 5f shell has several states in r²SCAN, and a calculation can end in one that is up to 0.1 eV per atom above the lowest, with another gap and another ranking of the magnetic orders.", "The ground state's moments on neptunium are the spins alone, without the orbital moments that spin–orbit coupling brings. The real moments on neptunium, and their order, may be quite different, or they may vanish.", "r²SCAN puts the filled 5f levels of neptunium too high and the empty ones too low, so the real gap may be much wider than r²SCAN's.", "The ground state's two gaps alone don't show whether spin–orbit coupling has inverted the bands.", "With spin–orbit coupling a gap in r²SCAN is usually too narrow, unless the bands are inverted, so it needn't be nearer the real one than the gap without.", "r²SCAN can choose the wrong magnetic order, or give one to a crystal that really has none."], "structure": {"cell": {"a": 3.946, "c": 7.704}, "sites": [["Np", "2d", "1/3", "2/3", 0.2616], ["H", "2d", "1/3", "2/3", 0.739], ["Se", "1a", 0, 0, 0], ["S", "1b", 0, 0, 0.5]], "relaxed_in": "r²SCAN", "starting_structure": "a calculated one from the Alexandria database"}, "values": {"filled_shells": {"Np 6d": {"electrons_per_atom": 2.0, "centre_eV": null, "lower_mark_eV": null, "upper_mark_eV": -2.1}, "Np 5f": {"electrons_per_atom": 4.2, "centre_eV": -0.42, "lower_mark_eV": -1.8, "upper_mark_eV": -0.2}, "H 1s": {"electrons_per_atom": 1.1, "centre_eV": -3.72, "lower_mark_eV": -5.5, "upper_mark_eV": -2.4}, "Se 4p": {"electrons_per_atom": 4.4, "centre_eV": -3.34, "lower_mark_eV": -5.0, "upper_mark_eV": -2.4}, "S 3p": {"electrons_per_atom": 4.5, "centre_eV": -3.57, "lower_mark_eV": -5.1, "upper_mark_eV": -2.4}}, "shares_within_0.3_eV_of_the_valence_band_top_percent": {"Np 5f": 89, "Np 6d": 4, "Se 4p": 3, "S 3p": 3, "the rest": 1}, "shares_within_0.3_eV_of_the_conduction_band_bottom_percent": {"Np 5f": 45, "Np 6d": 44, "Se 4p": 3, "S 3p": 1, "H 1s": 1, "the rest": 5}, "shares_of_the_highest_filled_state_percent": {"Np 5f": 85, "Se 4p": 8, "Np 6d": 7}, "shares_of_the_lowest_empty_state_percent": {"Np 6d": 52, "Np 5f": 39, "H 1s": 2, "the rest": 6}}, "ground_state": {"method": "r²SCAN", "program": "our DFT code", "energy_above_hull_meV_per_atom": 0, "magnetic_order": "antiferromagnetic"}, "notes_on_the_results": {"notes": ["Part of Np 6d lies far down, among the s bands, which pull its lower mark down to −10.7 eV, and can pull its centre too, which comes out at −4.19 eV, so neither is given as a value."]}, "run_times": {"this_property": ["Our DFT code, r²SCAN single point with density of states (12 atoms, 243 k-points, 1,024-point k-mesh for the density of states, spin-polarised): 34 s on 16 vCPUs (Intel Xeon)."]}}